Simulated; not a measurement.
{"formula": "Sc5SnGe2", "space_group": "I4/mcm", "property": "relaxed structure and formation energy", "method": {"name": "r²SCAN", "program": "dft", "known_error": "On alloys and other crystals with few anions or none in our tests, it missed measured formation enthalpies by 0.05 eV per atom and volumes by 1.5% on average. Its competing phases and elements may have used any of our builds. Put on one zero, their energies agreed within 0.13 meV per atom in nine of ten, but about one magnetic run in fifty ended in another state."}, "notes": ["A learned potential took the relaxation's first steps, and DFT finished it. No distortion of lower symmetry was looked for, except any that an order of spins or orbitals brings, so the crystal may be unstable against one.", "The values with spin–orbit coupling rest on a further run, with no atom moved and the spins started along c. All the others leave it out.", "The hull is built from a list of measured and predicted phases of these elements, in the same method. Most of those were relaxed by a learned potential and then loosely by DFT, which in a few left the potential's cell as it was.", "In our tests the cohesive energies of 22 transition metals missed by 0.4 eV per atom on average, and a compound carries its elements' errors in proportion.", "The states at the Fermi level are averaged over about 0.1 eV.", "A label such as Sc1 counts that element's sites, in the structure's order.", "The formation energy is relative to hcp Sc (ferromagnetic in r²SCAN, unlike the real metal; the moments lower that metal by about 40 meV per Sc atom), grey Sn and diamond Ge.", "Our list of phases has no other structure of this formula, so none was compared.", "r²SCAN puts grey tin, the reference for Sn, about 0.1 eV per atom too far below white tin, the metal (against the real difference in Mehl et al., arXiv:2010.07168). So a metal's formation energy can be about 0.1 eV too high for each Sn atom, as our fit to measured intermetallics also finds, with a wide scatter. That changes its energy above the hull only where elemental Sn is a competing phase."], "caution": "Some of these results are doubtful; see the notes after them.", "structure": {"cell": {"a": 7.35, "c": 12.674}, "sites": [["Sc", "4c", 0, 0, 0], ["Sc", "16l", 0.1557, 0.6557, 0.1425], ["Sn", "4a", 0, 0, 0.25], ["Ge", "8h", 0.3531, 0.8531, 0]], "relaxed_in": "r²SCAN", "before_relaxation": {"source": "a calculated one from the Alexandria database", "space_group": "I4/mcm", "cell": {"a": 7.368, "c": 12.652}, "sites": [["Sc", "4c", 0, 0, 0], ["Sc", "16l", 0.1554, 0.6554, 0.1431], ["Sn", "4a", 0, 0, 0.25], ["Ge", "8h", 0.3542, 0.8542, 0]]}}, "values": {"formation_energy_eV_per_atom": -0.818, "energy_above_hull_meV_per_atom": 46, "cohesive_energy_eV_per_atom": 4.71, "band_gap_eV": 0.0, "states_at_fermi_level_per_eV_per_atom": 0.74, "unenhanced_sommerfeld_coefficient_mJ_per_K2_per_mol_of_atoms": 1.74, "density_g_per_cm3": 4.74, "volume_Å3_per_atom": 21.39, "magnetic_order": "ferromagnetic", "kind_of_order_is_decided_in_this_method": true, "net_moment_μB_per_formula_unit": 0.94, "formation_energy_with_spin_orbit_eV_per_atom": -0.818, "band_gap_with_spin_orbit_eV": 0.0, "states_at_fermi_level_with_spin_orbit_per_eV_per_atom": 0.74, "dimensions_of_bonding": 3, "is_polar": false, "nearest_neighbours_Å": {"Sc–Ge": 2.73, "Sc–Sn": 3.09}, "neighbours": {"Sc1": "4 Ge at 2.81 Å, 2 Sn at 3.17 Å and 8 Sc at 3.31 Å", "Sc2": "3 Ge (1 at 2.73 and 2 at 2.87 Å), 2 Sn at 3.09 Å and 7 Sc at 3.24 to 3.61 Å", "Sn": "10 Sc (8 at 3.09 and 2 at 3.17 Å)", "Ge": "8 Sc (2 at 2.73, 2 at 2.81 and 4 at 2.87 Å) and 1 Ge at 3.05 Å"}, "lowest_mixture_of_other_formulas": [{"formula": "Sc5Ge3", "space_group": "P6_3/mcm", "share_of_atoms": 0.667, "formation_energy_eV_per_atom": -0.919, "structure_is_from": "the Materials Project"}, {"formula": "Sc5Sn3", "space_group": "P6_3/mcm", "share_of_atoms": 0.333, "formation_energy_eV_per_atom": -0.753, "structure_is_from": "the Materials Project"}], "energy_above_that_mixture_meV_per_atom": 46}, "notes_on_the_results": {"notes": ["DFT often gives a metal weak moments that the real one lacks, so this one's may not be real."]}, "run_times": {"relaxation_and_ground_state": ["The learned potential PET-MAD, first guess at the structure, which DFT may not use (16 atoms): 11 s on 4 vCPUs (Intel Xeon).", "r²SCAN single point, 6 runs (16 atoms): from 14 s (5×5×5 k-mesh, light settings) to 41 s (5×5×5 k-mesh, spin-polarised, light settings) on 4 vCPUs (AMD EPYC), summing to 2.4 min.", "r²SCAN single point, 5 runs (16 atoms, spin-polarised): from 18 s (245 k-points) to 64 s (5×5×5 k-mesh, light settings) on 16 vCPUs, summing to 2.7 min.", "r²SCAN relaxation, 2 runs (16 atoms, 5×5×5 k-mesh, 5 steps): 12 s and 25 s (spin-polarised) on 16 vCPUs (AMD EPYC).", "r²SCAN single point with band energies (16 atoms, 245 k-points, bands at 70 k-points, spin-polarised): 41 s on 16 vCPUs (AMD EPYC).", "r²SCAN single point with density of states (16 atoms, 75 k-points, 600-point k-mesh for the density of states, spin-polarised): 17 s on 16 vCPUs (AMD EPYC).", "r²SCAN+SOC single point with density of states (16 atoms, 75 k-points, 600-point k-mesh for the density of states): 68 s on 16 vCPUs (AMD EPYC).", "Together these used 97 vCPU-minutes."]}}